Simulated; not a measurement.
{"formula": "Ca2Ge", "space_group": "Fm-3m", "property": "point defect", "of": {"defect": "N on Ge's site"}, "method": {"name": "DD-RSH-CAM supercell at one k-point, with the atoms held where r²SCAN left them after a search in PBEsol, and corrected for its size", "program": "VASP 6.6.1, with our DFT code for the band gap and the permittivities, and pydefect 0.10.1 for the correction", "known_error": "Seventeen donors' levels were 0.19 eV from measured ones on average, but the six deeper than 0.1 eV were 0.4 off and the worst 1.7."}, "notes": ["Charges from +1 to −1 were calculated, in a supercell of 48 atoms whose images lie 12.4 Å apart. There, at one mean-value k-point, away from Γ, VASP relaxed ten defect structures with PBEsol, and then, with r²SCAN, the best at each charge that the defect held. A relaxation stops, often at its first step in the second functional, once it is predicted to gain under 4 meV more in the first or 8 meV in the second, and that gain is counted. One that runs out of steps may have up to 50 meV left. The size correction (after Kumagai and Oba) uses a static permittivity of 15.9.", "Only the nearest neighbours are listed, so longer bonds may be left out.", "A shallow level's depth isn't the hybrid's own, since the model takes its mass and permittivity from the study in r²SCAN."], "caution": "Some of these results are doubtful; see the notes after them.", "values": {"host_band_gap_eV": 1.1, "stable_charges": [1, 0], "transition_levels": [{"charges": "+1/0", "above_valence_band_eV": 1.08, "below_conduction_band_eV": 0.02, "kind": "shallow donor"}]}, "structure": {"cell": {"a": 7.172}, "sites": [["Ca", "8c", 0.25, 0.25, 0.25], ["Ge", "4a", 0, 0, 0]], "relaxed_in": "r²SCAN", "starting_structure": "a calculated one from the Materials Project"}, "ground_state": {"method": "r²SCAN", "program": "our DFT code", "energy_above_hull_meV_per_atom": 0, "magnetic_order": "none"}, "notes_on_the_results": {"notes": ["VASP then ran DD-RSH-CAM on two of the defect's structures and on the perfect cell, with the atoms held. Those are the states that were stable in r²SCAN or might become so, and the hybrid hasn't tested any other charge. The valence-band top is the perfect cell's highest level, moved by r²SCAN's step from its k-point to the true top, and the gap of 1.1 eV is DD-RSH-CAM's by our DFT code. DD-RSH-CAM's share of exact exchange falls from 100% at short range to 10% at long range, which is the inverse of the crystal's electronic permittivity, and is half way between at 0.4 Å.", "As the Fermi level rises through the gap, the defect's charge goes from +1 to 0. (+1/0) is shallow: no deeper state of its electron was found, and a hydrogen-like model with a calculated band mass of 0.45 free-electron masses binds it by roughly 0.024 eV. No negative state was found to be stable in the gap.", "Counting from the valence-band top, the study from r²SCAN's energies, in HSE06's gap of 1.0 eV, has (+1/0) shallow, about 0.024 eV from the conduction-band bottom by a hydrogen-like model.", "At a charge of +1, it has 4 Ca at 2.41 Å, where Ge had 8 Ca at 3.11 Å (of which 4 Ca are now 3.99 to 4.02 Å away), and lies 1.1 Å off the site.", "In DD-RSH-CAM some of the charge is in a band at a charge of 0, so that state is left out.", "At a charge of −1 the extra electrons spread widely from each of the search's usual starting structures that settled in PBEsol, whose conduction band lies too low. So three distorted starting structures were relaxed again at a k-point where that band lies 0.34 eV higher. None gave a settled structure with those electrons localised in the gap. A DX centre isn't ruled out.", "These further numbers aren't settled. A state at a charge of 0 isn't counted, since some of the charge is in a band. If it is counted, then by DD-RSH-CAM's own states, at +1 and 0, (+1/0) lies 0.03 eV below the conduction-band bottom. The energy of so spread an electron depends on the cell. At its one k-point, the perfect crystal's lowest empty level lies 0.34 eV above the conduction-band bottom, and the electron gains up to 0.17 eV by exchange with itself.", "The remaining notes are on the crystal's structure and ground state.", "At its size, the gap in r²SCAN is typically 20 to 40% too narrow, by our tests, and can be under half the real one."]}, "run_times": {"this_property": ["Our DFT code, r²SCAN DFPT permittivity and Born charges with their ground state (3 atoms, 6×6×6 k-mesh, further k-points of its own for the field's response): 22 s on 4 vCPUs (Intel Xeon).", "Our DFT code, RPA@r²SCAN dielectric matrix at one q-point with its ground state (3 atoms, 2×2×2 k-mesh, 828 empty bands, 150 eV screening cutoff): 15 s on 4 vCPUs (Intel Xeon).", "Our DFT code, DD-RSH-CAM single point (3 atoms, 6×6×6 k-mesh): 11 s on 16 vCPUs (Intel Xeon).", "Our DFT code, DD-RSH-CAM's screened stand-in single point with band energies (3 atoms, 6×6×6 k-mesh, bands at 2 k-points): 10 s on 16 vCPUs (AMD EPYC).", "Our DFT code, r²SCAN single point (3 atoms, 5×5×5 k-mesh): 4 s on 4 vCPUs (Intel Xeon).", "Our DFT code, HSE06 single point with band energies (3 atoms, 6×6×6 k-mesh, bands at 2 k-points): 12 s on 16 vCPUs (Intel Xeon).", "Our DFT code, r²SCAN single point with band energies (3 atoms, 6×6×6 k-mesh, bands at 4 k-points): 5 s on 4 vCPUs (Intel Xeon).", "Our DFT code, r²SCAN DFPT Γ-point phonons, permittivity and Born charges with their ground state (3 atoms, 6×6×6 k-mesh, further k-points of its own for the field's response): 25 s on 4 vCPUs (Intel Xeon).", "pydefect, finite-size charge corrections, 9 runs: 1 to 4 s each on 4 vCPUs, summing to 19 s.", "Its runs, timed or not, include those on the perfect crystal, and the semilocal search for the defect's structures."]}}